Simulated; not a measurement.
{"formula": "LaRhCuZn", "space_group": "R3m", "property": "plasma frequency and Fermi velocity", "method": {"name": "r²SCAN", "program": "The DFT code and BoltzTraP2 26.3.1", "known_error": "In our tests on 28 metals, its plasma frequencies missed the measured ones by 13% in the median and were mostly too high, most of all in the magnets Fe and FeSn, at 1.7 and 2.6 times the measured."}, "notes": ["BoltzTraP2 interpolated the bands from 786 irreducible k-points. The sums over the Fermi surface are at 300 K, without spin–orbit coupling. The plasma frequency is Drude's, unscreened. All electrons are taken to have one mean free path λ, which isn't calculated. Correlations that make electrons heavier are left out."], "values": {"plasma_frequency_eV": 3.96, "rms_fermi_velocity_1e5_m_per_s": 5.02, "resistivity_times_mean_free_path_1e-16_ohm_m2": 16.9, "lowest_plasma_frequency_eV": 2.97, "highest_plasma_frequency_eV": 4.37, "resistivity_times_mean_free_path_along_best_axis_1e-16_ohm_m2": 14.4, "resistivity_times_mean_free_path_along_worst_axis_1e-16_ohm_m2": 26.0}, "structure": {"cell": {"a": 4.298, "c": 14.669}, "sites": [["La", "3a", 0, 0, 0], ["Rh", "3a", 0, 0, 0.2046], ["Cu", "3a", 0, 0, 0.8025], ["Zn", "3a", 0, 0, 0.5064]], "relaxed_in": "r²SCAN", "starting_structure": "a calculated one from the Alexandria database"}, "ground_state": {"method": "r²SCAN", "program": "dft", "energy_above_hull_meV_per_atom": 66, "magnetic_order": "none"}, "notes_on_the_results": {"notes": ["The plasma frequency is 4.37 eV in the ab plane and 2.97 along c, with a root mean square of 3.96. On their own k-mesh, these sums have 0.47 states per eV and atom at the Fermi level.", "The resistivity times λ is 14.4 × 10⁻¹⁶ Ω m² in the ab plane and 26.0 along c, with a harmonic mean of 16.9."]}, "run_times": {"this_property": ["r²SCAN single point with band energies, 4 runs (4 atoms, 675 k-points): from 14 s to 25 s (both of those: bands at 320 k-points) on 4 vCPUs (AMD EPYC), summing to 71 s.", "r²SCAN single point with band energies (4 atoms, 675 k-points, bands at 786 k-points): 11 s on 16 vCPUs (AMD EPYC).", "BoltzTraP2, band interpolation and Boltzmann transport, 3 runs (4 atoms, 3 bands): from 5 s (146 irreducible k-points) to 6 s (786 irreducible k-points) on 4 vCPUs (AMD EPYC), summing to 17 s.", "Together these used 8.8 vCPU-minutes."]}}